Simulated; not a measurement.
{"formula": "LiHg2PS4", "space_group": "Pmn2_1", "property": "point defect", "of": {"defect": "P vacancy"}, "method": {"name": "r²SCAN supercell at one k-point, searched from several starting structures in PBEsol, corrected for its size, and set against HSE06's band edges", "program": "VASP 6.6.1, with our DFT code for the band edges and the permittivity, and pydefect 0.10.1 for the correction"}, "notes": ["The remaining notes are on the crystal's structure and ground state.", "The gap in r²SCAN is typically 20 to 30% too narrow, by our tests."], "caution": "Some of these results are doubtful; see the notes after them.", "values": {"stable_charges": null, "transition_levels": null, "formation_energy_with_fermi_level_at_valence_band_top_eV": null, "formation_energy_with_fermi_level_in_mid_gap_eV": null}, "structure": {"cell": {"a": 6.986, "b": 8.735, "c": 6.065}, "sites": [["Li", "2a", 0, 0.0725, 0], ["Hg", "4b", 0.1868, 0.3663, 0.4449], ["P", "2a", 0, 0.7955, 0.5145], ["S", "2a", 0, 0.0183, 0.4398], ["S", "2a", 0, 0.777, 0.8683], ["S", "4b", 0.2507, 0.6945, 0.4178]], "relaxed_in": "r²SCAN", "starting_structure": "a calculated one from the Alexandria database"}, "ground_state": {"method": "r²SCAN", "program": "our DFT code", "energy_above_hull_meV_per_atom": 70, "magnetic_order": "none"}, "notes_on_the_results": {"notes": ["Charges from +1 to −3 were calculated, in a supercell of 64 atoms whose images lie 12.1 Å apart. There, at one mean-value k-point, away from Γ, VASP relaxed 15 defect structures with PBEsol, and then, with r²SCAN, the best at each charge that the defect held. A relaxation stops, often at its first step in the second functional, once it is predicted to gain under 4 meV more in the first or 8 meV in the second, and that gain is counted. One that runs out of steps may have up to 50 meV left. The size correction (after Kumagai and Oba) uses a static permittivity taken as 16 to 25 by axis. In our DFT code's perturbation theory with r²SCAN a polar vibration is too near zero in frequency to fix the permittivity, and that vibration is taken as real and very soft.", "The band edges are HSE06's, by our DFT code, 2.1 eV apart. Aligned by the mean electrostatic potential, HSE06's valence-band top lies 0.25 eV below r²SCAN's, and its conduction-band bottom 0.23 eV above r²SCAN's, whose gap is 1.63 eV with the supercell's settings. These values leave out spin–orbit coupling, which hardly changes the ground state's gap. Unless it is said below, a deep level stays put while those edges move, so its depth changes by that edge's shift.", "The defect's levels aren't settled, since at a charge of −1 and −3 the whole cell rearranged. Started from the same rearrangement, the perfect supercell falls by 0.86 eV in PBEsol, so at the search's rough settings the crystal itself isn't stable.", "These further numbers aren't settled. States at a charge of −1 and −3 aren't counted, since the whole cell rearranged. If they are counted, then by r²SCAN's own states, at −1 and −3, (−1/−3) lies 0.90 eV below the conduction-band bottom. A rearranged cell's energy may include the 0.86 eV that the perfect supercell gains too. The formation energy in mid-gap is then 1.02 eV, under the conditions of growth that favour the defect most."], "on_the_method": {"known_error": "This sort of defect wasn't checked systematically, but donors' levels deeper than 0.1 eV were 0.4 eV from measured ones on average, and anion vacancies' 0.6 eV; formation energies were 0.5 eV off for Schottky and Frenkel pairs, nearly all in halides, and a like calculation of neutral oxygen vacancies was 0.8 eV off."}}, "run_times": {"this_property": ["Our DFT code, r²SCAN single point, 2 runs (16 atoms): 23 s (24 k-points) and 59 s (120 k-points) on 4 vCPUs (Intel Xeon).", "Our DFT code, HSE06 single point with band energies (16 atoms, 36 k-points, bands at 6 k-points): 3.4 min on 16 vCPUs (Intel Xeon).", "Our DFT code, r²SCAN single point with band energies (16 atoms, 64 k-points, bands at 4 k-points): 41 s on 4 vCPUs (Intel Xeon).", "Our DFT code, r²SCAN DFPT Γ-point phonons, permittivity and Born charges with their ground state (16 atoms, 54 k-points, further k-points of its own for the field's response): 2.5 min on 16 vCPUs (Intel Xeon).", "Our DFT code, r²SCAN DFPT Γ-point phonons with their ground state (16 atoms, 160 k-points): 3.4 min on 16 vCPUs (Intel Xeon).", "pydefect, finite-size charge corrections, 20 runs: 2 to 3 s each on 4 vCPUs (Intel Xeon), summing to 42 s.", "Its runs, timed or not, include those on the perfect crystal, and any on an element, but not those behind its hull of competing phases."]}}